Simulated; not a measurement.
{"formula": "C26H20N2O4S4", "space_group": "P-1", "property": "effective masses", "method": {"name": "r²SCAN+rVV10 without spin–orbit coupling or phonons, as the bare bands' conductivity masses, averaged over each edge's carriers at 300 K", "program": "The DFT code and BoltzTraP2 26.3.1"}, "notes": ["A carrier's mass is the harmonic mean over directions.", "The distance to the next band is the least at one k-point, among the states within 0.1 eV of the edge.", "A density-of-states mass gives the effective density of states at 300 K, and can lie under the conductivity mass where a band isn't parabolic.", "Values are capped at 50 mₑ. A heavier mass is only rough, and the interpolation's noise can make it far too light.", "Coordinates of k are in the reciprocal axes of the conventional cell."], "caution": "The crystal's structure or ground state is in some doubt; see the notes after the results.", "values": {"electron_mass_mₑ": 3.6, "electron_masses_by_direction_mₑ": {"at 15° from b": 1.5, "at 15° from the normal to the bc plane": 7.4, "at 2° from the normal to the ab plane": "over 50"}, "electron_density_of_states_mass_mₑ": 2.9, "effective_density_of_conduction_states_at_300_K_per_cm3": 1.2e+20, "conduction_bottom_at": "zone-boundary point k = (0.5, 0.5, 0.5)", "distance_to_the_next_conduction_band_eV": 0.26, "hole_mass_mₑ": 7.7, "hole_masses_by_direction_mₑ": {"at 6° from a": 4.0, "at 9° from the normal to the ac plane": 7.3, "normal to the ab plane": "over 50"}, "hole_density_of_states_mass_mₑ": 4.4, "effective_density_of_valence_states_at_300_K_per_cm3": 2.3e+20, "valence_top_at": "zone-boundary point k = (0.5, 0.5, 0.5)", "distance_to_the_next_valence_band_eV": 0.81}, "structure": {"cell": {"a": 4.848, "b": 5.418, "c": 22.508, "alpha": 83.82, "beta": 91.99, "gamma": 81.71}, "sites": [["C", "2i", -0.0661, 0.225, 0.2286], ["C", "2i", 0.0105, 0.2833, 0.5734], ["C", "2i", 0.0587, 0.471, 0.5299], ["C", "2i", 0.1148, 0.6925, 0.9305], ["C", "2i", 0.1649, 0.2786, 0.6274], ["C", "2i", 0.0707, 0.5811, 0.1783], ["C", "2i", 0.2758, 0.6362, 0.8752], ["C", "2i", 0.1419, 0.3137, 0.2662], ["C", "2i", 0.2935, 0.8086, 0.9736], ["C", "2i", 0.2248, 0.5259, 0.2377], ["C", "2i", 0.3344, 0.4642, 0.6261], ["C", "2i", 0.5181, 0.5126, 0.6732], ["C", "2i", 0.4186, 0.6285, 0.2711], ["H", "2i", 0.0756, 0.177, 0.0834], ["H", "2i", -0.0527, 0.481, 0.0485], ["H", "2i", 0.1347, 0.8459, 0.434], ["H", "2i", 0.1523, 0.1494, 0.6671], ["H", "2i", 0.2001, 0.8217, 1.0168], ["H", "2i", 0.4289, 0.4662, 0.8853], ["H", "2i", 0.3868, 0.7921, 0.8605], ["H", "2i", 0.5016, 0.699, 0.9817], ["H", "2i", 0.3194, 0.9977, 0.9546], ["H", "2i", 0.4886, 0.2064, 0.7432], ["O", "2i", 0.194, 0.9511, 0.7616], ["O", "2i", 0.081, 0.7494, 0.1388], ["N", "2i", 0.097, 0.6074, 0.824], ["S", "2i", 0.2997, 0.6435, 0.5571], ["S", "2i", 0.3008, 0.2312, 0.3352]], "relaxed_in": "r²SCAN+rVV10", "starting_structure": "a measured one from the Crystallography Open Database"}, "ground_state": {"method": "r²SCAN+rVV10", "program": "dft", "energy_above_hull_meV_per_atom": 207, "magnetic_order": "none"}, "notes_on_the_results": {"notes": ["Electrons, whose edge lies at the zone-boundary point k = (0.5, 0.5, 0.5): 1.47 mₑ at 15° from b, 7.41 at 15° from the normal to the bc plane and 100 at 2° from the normal to the ab plane, with a harmonic mean of 3.63. Their density-of-states mass, with all bands and valleys, is 2.86 mₑ. At the edge's own wavevector, the next band lies 0.29 eV higher. Among the states within 0.1 eV of the edge, that vertical distance falls to about 0.26 eV.", "Holes, whose edge lies at the zone-boundary point k = (0.5, 0.5, 0.5): 4.04 mₑ at 6° from a, 7.27 at 9° from the normal to the ac plane and 220 normal to the ab plane, with a harmonic mean of 7.70. Their density-of-states mass, with all bands and valleys, is 4.36 mₑ. At the edge's own wavevector, the next band lies 0.85 eV lower. Among the states within 0.1 eV of the edge, that vertical distance falls to about 0.81 eV.", "The remaining notes are on the crystal's structure and ground state.", "The crystal's relaxation moved far from the starting structure.", "Its volume ends 10% smaller and its cell's a ends 8% shorter than in the measured structure from which it began. The calculation leaves out thermal and zero-point expansion.", "In our tests on crystals of molecules, so narrow a gap in r²SCAN+rVV10 was typically 25 to 40% narrower than HSE06's, which may itself be too narrow."], "on_the_method": {"known_error": "We have no test on crystals of molecules or on bands as narrow as its electrons' and holes', whose masses depend strongly on the functional, and whose real carriers often hop as small polarons."}}, "run_times": {"this_property": ["r²SCAN+rVV10 single point with band energies, 5 runs (56 atoms, 25 k-points): from 16 s (bands at 50 k-points) to 2.8 min (bands at 320 k-points) on 16 vCPUs, summing to 4.6 min.", "BoltzTraP2, band interpolation and Boltzmann transport (56 atoms, 3 bands, 298 irreducible k-points): 3 s on 4 vCPUs (AMD EPYC).", "Together these used 74 vCPU-minutes."]}}